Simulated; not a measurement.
{"formula": "YSc3O6", "space_group": "P2_1/m", "property": "surface energy and band edges", "of": {"face": "(0 0 1)", "termination": "O, with ScO at 0.28 Å beneath it as cut"}, "method": {"name": "r²SCAN on a slab, with HSE06 for the band edges that are marked so", "program": "dft", "known_error": "In our tests on ten faces, ionisation energies were on average 0.4 eV off in HSE06 and 0.8 in r²SCAN, and up to 1.1 and 1.7 too low (MgO), and seven faces' affinities 0.3 and 0.4 eV off on average, and up to 0.9 and 1.2; the surface energy is untested."}, "notes": ["The cut breaks 21.8 Sc–O (2.19 to 2.23 Å) bonds per nm², for the two new faces together.", "The slab is bare and stoichiometric. A learned potential (PET-OMat) chose its cut and starting positions, from which r²SCAN relaxed it, with its middle held. A reconstruction may have been missed.", "The remaining notes are on the crystal's structure and ground state.", "The gap in r²SCAN is typically 20 to 30% too narrow, by our tests."], "structure": {"cell": {"a": 8.65, "b": 3.183, "c": 8.791, "beta": 108.04}, "sites": [["Y", "2e", 0.0567, 0.25, 0.1948], ["Sc", "2e", 0.1676, 0.25, 0.5907], ["Sc", "2e", 0.4519, 0.25, 0.3308], ["Sc", "2e", 0.677, 0.25, 0.0091], ["O", "2e", 0.1179, 0.25, 0.9559], ["O", "2e", 0.3975, 0.25, 0.5584], ["O", "2e", 0.465, 0.25, 0.102], ["O", "2e", 0.7219, 0.25, 0.7703], ["O", "2e", 0.7949, 0.25, 0.2573], ["O", "2e", 0.9243, 0.25, 0.5924]], "relaxed_in": "r²SCAN", "starting_structure": "a calculated one from the Alexandria database", "slab": {"atoms": 60, "thickness_A": 25.1, "surface_cell": {"a": 3.18, "b": 8.65, "gamma": 90.0}}}, "values": {"surface_energy_J_per_m2": 1.65, "ionisation_energy_eV": 5.8, "electron_affinity_eV": 2.61, "ionisation_energy_hse06_eV": 6.45, "electron_affinity_hse06_eV": 2.18, "gap_at_face_eV": 3.19, "tensile_surface_stress_averaged_over_directions_N_per_m": -0.8, "outer_atoms_move_out_from_slab_middle_A": {"O": -0.05}}, "ground_state": {"method": "r²SCAN", "program": "dft", "energy_above_hull_meV_per_atom": 42, "magnetic_order": "none"}, "run_times": {"this_property": ["The learned potential PET-OMat, first guess at the structure, which DFT may not use (20 atoms): 10 s on 4 vCPUs (Intel Xeon).", "The learned potential PET-OMat, screening and relaxations of candidate slabs, 3 runs (at most 128 atoms): from 68 s (1 face) to 6.0 min (13 faces) on 16 vCPUs, summing to 9.7 min.", "r²SCAN relaxation in a fixed cell, 6 runs (cell with vacuum): from 17 s (60 atoms, 12 k-points, 5 steps) to 51 s (60 atoms, 12 k-points, 7 steps) on 16 vCPUs (AMD EPYC), summing to 3.3 min.", "r²SCAN single point, 6 runs: from 8 s (20 atoms, 63 k-points) to 1.7 min (80 atoms, 7 k-points, cell with vacuum) on 4 vCPUs, summing to 2.8 min.", "r²SCAN single point, 7 runs (cell with vacuum): from 11 s (80 atoms, 4 k-points) to 42 s (120 atoms, 7 k-points) on 16 vCPUs (AMD EPYC), summing to 2.4 min.", "r²SCAN single point with band energies, 3 runs (cell with vacuum): from 26 s (60 atoms, 21 k-points, bands at 28 k-points) to 59 s (120 atoms, 7 k-points, bands at 16 k-points) on 16 vCPUs (AMD EPYC), summing to 2.1 min.", "r²SCAN single point with band energies, 2 runs (20 atoms, bands at 1 k-point): 7 s (36 k-points) and 8 s (30 k-points) on 4 vCPUs (AMD EPYC).", "HSE06 single point (20 atoms, 30 k-points): 11 s on 16 vCPUs (AMD EPYC).", "HSE06 single point (80 atoms, 4 k-points, cell with vacuum): 21 min on 32 vCPUs (AMD EPYC).", "HSE06 single point, 2 runs (40 atoms, 8 k-points, cell with vacuum): 4.5 to 7.5 min each on 16 vCPUs (AMD EPYC).", "Together these used 19 vCPU-hours.", "These runs were for 3 cuts of its faces together."]}}